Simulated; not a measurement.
{"formula": "AuAsO3", "space_group": "C2/m", "property": "band gap", "method": {"name": "HSE06, without phonons or spin–orbit coupling, but for the values that name the coupling", "program": "dft"}, "notes": ["The change that spin–orbit coupling makes to the gap is from HSE06 made self-consistent with it.", "In our tests on 16 gaps under 4 eV, HSE06 with the coupling was 0.2 eV narrower than measured on average, and it can be 1 eV narrower in an ionic crystal."], "caution": "Some of these results are doubtful; see the notes after them.", "structure": {"cell": {"a": 4.976, "b": 8.406, "c": 6.325, "beta": 104.47}, "sites": [["Au", "4g", 0, 0.1719, 0], ["As", "4h", 0, 0.3397, 0.5], ["O", "4i", 0.4386, 0, 0.6721], ["O", "8j", 0.1333, 0.1871, 0.3377]], "relaxed_in": "r²SCAN", "starting_structure": "a calculated one from the Open Quantum Materials Database"}, "values": {"band_gap_eV": 0.34, "gap_type": "direct", "valence_top_at": "Γ", "conduction_bottom_at": "Γ", "least_direct_gap_eV": 0.34, "band_gap_with_spin_orbit_eV": 0.29, "least_direct_gap_with_spin_orbit_eV": 0.29}, "ground_state": {"method": "r²SCAN", "program": "dft", "energy_above_hull_meV_per_atom": 57, "band_gap_eV": 0.0, "band_gap_with_spin_orbit_eV": 0.0, "magnetic_order": "none"}, "notes_on_the_results": {"notes": ["In so narrow a gap the coupling may have inverted the bands, which this calculation doesn't check.", "The remaining notes are on the crystal's structure and ground state.", "The ground state's bands, in r²SCAN, touch or overlap only slightly, and that functional can close a real gap."], "on_the_method": {"known_error": "In our tests on 27 semiconductors to which it gave under 1 eV, HSE06 missed the measured gap by 0.2 eV on average."}}, "run_times": {"this_property": ["HSE06 single point with band energies, 3 runs (10 atoms, 135 k-points): from 23 s (bands at 5 k-points) to 34 s (bands at 3 k-points) on 16 vCPUs (AMD EPYC), summing to 87 s.", "HSE06+SOC single point with band energies, 3 runs (10 atoms, 135 k-points): from 3.7 min (bands at 2 k-points) to 4.5 min (bands at 5 k-points) on 16 vCPUs (AMD EPYC), summing to 12 min.", "Together these used 3.6 vCPU-hours."]}}